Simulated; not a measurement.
{"material": "monolayer arsenene on 1T-TaS₂", "family": "contacts to monolayer semiconductors", "design": {"channel": "arsenene", "contact": "1T-TaS2", "face": null}, "system": "monolayer arsenene on 1T-TaS₂", "channel": "arsenene", "contact": "1T-TaS₂", "contact_structure": "1T", "contact_face": "(0001)", "method": "One unstrained sheet on a slab of the contact, relaxed in r²SCAN+rVV10 by our DFT code, with 0.1 eV of Gaussian smearing, from a structure that the learned potential PET-MAD had chosen and relaxed. The free sheet's HSE06 band edges, with spin–orbit shifts from r²SCAN in VASP, are placed by the electrostatic potential at the sheet's innermost atoms. The values are the cells' weighted mean.", "check_against_measurements": {"summary": "Against published spectra of 18 monolayers on clean conductors (such as those of Bruix et al.), hole barriers were 0.20 eV off (root mean square, and 0.64 at worst), and the change from one channel to another 0.13 eV off, while three monolayer transistors' electron barriers (Xing et al. and Liu et al.) were 0.16 to 0.63 eV under the calculated ones. The change from one contact to another is much less sure: in those spectra it was 0.23 eV off, no better than predicting no change (0.20), and in devices, mostly of thicker flakes that were calculated as one sheet, it was 0.34 eV off against 0.42, a gain that rests on one laboratory's series, with only 5 of 14 large calculated changes measured at half their size or more. One more measured contact gave no result, as its relaxation didn't settle. A later comparison, with one spectrum each of MoSSe, WSSe, PtTe₂, phosphorene, arsenene and PbI₂ (such as that of Sakano et al.), was worse: their hole barriers were 0.38 eV off (0.73 for phosphorene), and a change of channel 0.41 eV, against 0.73 for predicting none. Beyond those, only the dichalcogenides of Mo and W, PtSe₂, InSe and GaSe were compared. The other properties, the metallic compounds and most of the other contacts weren't.", "properties": {"electron barrier": {"bar": "missed, with an error of 0.23 eV in a change of contact in spectra, against 0.20 for predicting no change, though it met the bar in devices and, over all the spectra, for a change of channel", "least_change_taken_as_resolved": "0.45 eV"}, "hole barrier": {"bar": "missed, with an error of 0.23 eV in a change of contact in spectra, against 0.20 for predicting no change, though it met the bar in devices and, over all the spectra, for a change of channel", "least_change_taken_as_resolved": "0.45 eV"}}, "failed": {"a barrier's change between two contacts, against spectra": "an error in a change of 0.23 eV, against a bar of 0.40 and 0.20 for predicting no change, though it beat that against devices"}}, "limits": "This is an ideal, clean and static contact to an undoped sheet, unlike a metal that is evaporated straight onto one. The free sheet's edges are moved rigidly, which leaves out the contact's screening of the gap and the mixing of their states. Barriers read from transistors can be far lower. Only pure Fe, Co and Ni have spin, and no charge density wave is looked for, though a contact's free top layer can relax into one. The sheet can shift one thin slab's work function by up to about 0.3 eV.", "definitions": "The electron barrier is the sheet's conduction edge less the Fermi level, and the hole barrier the Fermi level less its valence edge. The spacing is between the two facing planes of atoms. The work of separation parts the two without letting either relax.", "free_sheet": {"structure": "buckled honeycomb", "lattice_A": [3.559, 3.559], "ionisation_energy_eV": 5.683, "electron_affinity_eV": 3.578}, "values": {"electron_barrier_eV": 1.31, "hole_barrier_eV": 0.795, "work_function_of_slab_underside_eV": 5.207, "vacuum_level_change_on_adding_sheet_eV": -0.316, "rigid_work_of_separation_J_per_m2": 0.266, "spacing_between_outer_planes_A": 3.322}, "cells": [{"contact_thickness": "2 layers", "contact_strains": [0.0161, 0.0161], "area_A2": 131.66, "weight": 0.647, "values": {"electron_barrier_eV": 1.333, "hole_barrier_eV": 0.771, "work_function_of_slab_underside_eV": 5.207, "vacuum_level_change_on_adding_sheet_eV": -0.291, "rigid_work_of_separation_J_per_m2": 0.259, "spacing_between_outer_planes_A": 3.33}, "largest_force_eV_per_A": 0.021, "structure_from_learned_potential": {"cell_A": [[0.0, 12.33, 0.0], [-10.678, -6.165, 0.0], [0.0, 0.0, 28.072]], "symbols": ["As", "As", "As", "As", "As", "As", "As", "As", "As", "As", "As", "As", "As", "As", "As", "As", "As", "As", "As", "As", "As", "As", "As", "As", "S", "S", "S", "S", "S", "S", "S", "S", "S", "S", "S", "S", "S", "Ta", "Ta", "Ta", "Ta", "Ta", "Ta", "Ta", "Ta", "Ta", "Ta", "Ta", "Ta", "Ta", "S", "S", "S", "S", "S", "S", "S", "S", "S", "S", "S", "S", "S", "S", "S", "S", "S", "S", "S", "S", "S", "S", "S", "S", "S", "S", "Ta", "Ta", "Ta", "Ta", "Ta", "Ta", "Ta", "Ta", "Ta", "Ta", "Ta", "Ta", "Ta", "S", "S", "S", "S", "S", "S", "S", "S", "S", "S", "S", "S", "S"], "positions_A": [[-9.158, -2.669, 19.596], [-7.372, -1.641, 20.969], [-5.562, -2.675, 19.626], [-3.817, -1.652, 21.053], [-7.364, 0.42, 19.597], [-5.61, 1.441, 21.011], [-9.15, 3.521, 19.656], [-7.362, 4.538, 21.022], [-3.807, 0.403, 19.673], [-2.039, 1.454, 21.053], [-5.594, 3.502, 19.634], [-3.813, 4.517, 21.018], [-7.364, 6.591, 19.638], [-5.579, 7.61, 21.012], [-0.263, 0.412, 19.68], [1.536, 1.466, 21.014], [-2.045, 3.485, 19.634], [-0.248, 4.526, 20.987], [-3.796, 6.572, 19.642], [-2.017, 7.586, 21.033], [-0.245, 6.589, 19.62], [1.542, 7.601, 20.998], [-2.013, 9.661, 19.688], [-0.238, 10.691, 21.072], [0.016, 0.105, 16.097], [-0.796, 3.367, 16.076], [-3.364, 0.922, 16.106], [-5.792, -1.412, 16.08], [-8.153, -3.839, 16.247], [-1.723, 6.628, 16.247], [-4.125, 4.309, 16.32], [-6.546, 1.987, 16.249], [-9.036, -0.464, 16.063], [-2.388, 9.916, 16.101], [-4.946, 7.566, 16.319], [-7.35, 5.23, 16.314], [-9.832, 2.82, 16.07], [-1.609, 1.599, 14.714], [-2.415, 4.821, 14.684], [-4.704, 2.62, 14.695], [-7.099, 0.308, 14.648], [-9.33, -2.53, 14.641], [-3.194, 7.903, 14.695], [-5.471, 5.7, 14.702], [-7.759, 3.492, 14.684], [-10.676, 0.825, 14.644], [-3.862, -1.234, 14.714], [-6.242, -3.543, 14.684], [-8.517, 6.582, 14.692], [-0.285, 10.571, 14.713], [-1.916, -0.466, 13.302], [-2.793, 2.911, 13.126], [-5.161, 0.499, 13.295], [-7.57, -1.847, 13.256], [-10.13, -4.298, 13.29], [-3.6, 6.163, 13.073], [-6.002, 3.85, 13.073], [-8.561, 1.49, 13.253], [-0.281, 5.128, 13.256], [-4.396, 9.412, 13.125], [-6.801, 7.085, 13.071], [-9.226, 4.776, 13.13], [-1.126, 8.569, 13.288], [0.0, 0.0, 9.975], [-0.821, 3.32, 9.975], [-3.286, 0.948, 9.975], [-5.75, -1.423, 9.975], [-8.214, -3.794, 9.975], [-1.643, 6.639, 9.975], [-4.107, 4.268, 9.975], [-6.571, 1.897, 9.975], [-9.035, -0.474, 9.975], [-2.464, 9.959, 9.975], [-4.928, 7.588, 9.975], [-7.393, 5.217, 9.975], [-9.857, 2.845, 9.975], [-1.369, 1.423, 8.49], [-2.19, 4.742, 8.49], [-4.655, 2.371, 8.49], [-7.119, 0.0, 8.49], [-9.583, -2.371, 8.49], [-3.012, 8.062, 8.49], [-5.476, 5.691, 8.49], [-7.94, 3.32, 8.49], [-10.404, 0.948, 8.49], [-3.833, -0.948, 8.49], [-6.297, -3.32, 8.49], [-8.762, 6.639, 8.49], [-0.548, 10.433, 8.49], [-1.917, -0.474, 7.0], [-2.738, 2.845, 7.0], [-5.202, 0.474, 7.0], [-7.666, -1.897, 7.0], [-10.131, -4.268, 7.0], [-3.559, 6.165, 7.0], [-6.024, 3.794, 7.0], [-8.488, 1.423, 7.0], [-0.274, 5.217, 7.0], [-4.381, 9.485, 7.0], [-6.845, 7.114, 7.0], [-9.309, 4.742, 7.0], [-1.095, 8.536, 7.0]]}, "structure_after_dft": {"cell_A": [[0.0, 12.33, 0.0], [-10.678, -6.165, 0.0], [0.0, 0.0, 28.072]], "symbols": ["As", "As", "As", "As", "As", "As", "As", "As", "As", "As", "As", "As", "As", "As", "As", "As", "As", "As", "As", "As", "As", "As", "As", "As", "S", "S", "S", "S", "S", "S", "S", "S", "S", "S", "S", "S", "S", "Ta", "Ta", "Ta", "Ta", "Ta", "Ta", "Ta", "Ta", "Ta", "Ta", "Ta", "Ta", "Ta", "S", "S", "S", "S", "S", "S", "S", "S", "S", "S", "S", "S", "S", "S", "S", "S", "S", "S", "S", "S", "S", "S", "S", "S", "S", "S", "Ta", "Ta", "Ta", "Ta", "Ta", "Ta", "Ta", "Ta", "Ta", "Ta", "Ta", "Ta", "Ta", "S", "S", "S", "S", "S", "S", "S", "S", "S", "S", "S", "S", "S"], "positions_A": [[-9.16, -2.662, 19.41], [-7.366, -1.631, 20.764], [-5.562, -2.669, 19.424], [-3.819, -1.645, 20.848], [-7.358, 0.426, 19.394], [-5.605, 1.448, 20.805], [-9.143, 3.532, 19.458], [-7.354, 4.546, 20.824], [-3.799, 0.411, 19.477], [-2.04, 1.466, 20.857], [-5.588, 3.512, 19.44], [-3.808, 4.529, 20.819], [-7.365, 6.602, 19.453], [-5.572, 7.62, 20.812], [-0.255, 0.424, 19.504], [1.542, 1.48, 20.83], [-2.04, 3.495, 19.442], [-0.246, 4.54, 20.792], [-3.79, 6.583, 19.448], [-2.007, 7.596, 20.833], [-0.239, 6.598, 19.425], [1.554, 7.612, 20.79], [-2.009, 9.674, 19.501], [-0.228, 10.698, 20.875], [0.03, 0.064, 16.024], [-0.808, 3.362, 16.033], [-3.324, 0.949, 16.032], [-5.765, -1.42, 16.033], [-8.153, -3.838, 16.194], [-1.706, 6.641, 16.193], [-4.129, 4.318, 16.253], [-6.54, 1.972, 16.199], [-9.027, -0.462, 16.036], [-2.416, 9.936, 16.024], [-4.94, 7.558, 16.244], [-7.332, 5.227, 16.243], [-9.827, 2.838, 16.025], [-1.548, 1.582, 14.614], [-2.389, 4.798, 14.632], [-4.688, 2.597, 14.628], [-7.081, 0.273, 14.605], [-9.357, -2.511, 14.609], [-3.17, 7.933, 14.622], [-5.462, 5.702, 14.643], [-7.791, 3.476, 14.625], [-10.635, 0.852, 14.604], [-3.855, -1.169, 14.611], [-6.224, -3.498, 14.626], [-8.536, 6.576, 14.623], [-0.317, 10.538, 14.611], [-1.906, -0.459, 13.181], [-2.771, 2.905, 13.045], [-5.169, 0.524, 13.194], [-7.59, -1.863, 13.19], [-10.098, -4.292, 13.199], [-3.604, 6.16, 13.026], [-6.0, 3.861, 13.029], [-8.53, 1.479, 13.189], [-0.282, 5.159, 13.194], [-4.389, 9.441, 13.04], [-6.789, 7.087, 13.026], [-9.237, 4.767, 13.04], [-1.128, 8.55, 13.193], [0.0, 0.0, 10.175], [-0.821, 3.32, 10.175], [-3.286, 0.948, 10.175], [-5.75, -1.423, 10.175], [-8.214, -3.794, 10.175], [-1.643, 6.639, 10.175], [-4.107, 4.268, 10.175], [-6.571, 1.897, 10.175], [-9.035, -0.474, 10.175], [-2.464, 9.959, 10.175], [-4.928, 7.588, 10.175], [-7.393, 5.217, 10.175], [-9.857, 2.845, 10.175], [-1.369, 1.423, 8.68], [-2.19, 4.742, 8.68], [-4.655, 2.371, 8.68], [-7.119, 0.0, 8.68], [-9.583, -2.371, 8.68], [-3.012, 8.062, 8.68], [-5.476, 5.691, 8.68], [-7.94, 3.32, 8.68], [-10.404, 0.948, 8.68], [-3.833, -0.948, 8.68], [-6.297, -3.32, 8.68], [-8.762, 6.639, 8.68], [-0.548, 10.433, 8.68], [-1.917, -0.474, 7.18], [-2.738, 2.845, 7.18], [-5.202, 0.474, 7.18], [-7.666, -1.897, 7.18], [-10.131, -4.268, 7.18], [-3.559, 6.165, 7.18], [-6.024, 3.794, 7.18], [-8.488, 1.423, 7.18], [-0.274, 5.217, 7.18], [-4.381, 9.485, 7.18], [-6.845, 7.114, 7.18], [-9.309, 4.742, 7.18], [-1.095, 8.536, 7.18]]}}, {"contact_thickness": "2 layers", "contact_strains": [-0.0295, -0.0295], "area_A2": 175.55, "weight": 0.353, "values": {"electron_barrier_eV": 1.268, "hole_barrier_eV": 0.837, "work_function_of_slab_underside_eV": 5.208, "vacuum_level_change_on_adding_sheet_eV": -0.362, "rigid_work_of_separation_J_per_m2": 0.28, "spacing_between_outer_planes_A": 3.307}, "largest_force_eV_per_A": 0.036, "structure_from_learned_potential": {"cell_A": [[14.238, 0.0, 0.0], [-7.119, 12.33, 0.0], [0.0, 0.0, 28.312]], "symbols": ["As", "As", "As", "As", "As", "As", "As", "As", "As", "As", "As", "As", "As", "As", "As", "As", "As", "As", "As", "As", "As", "As", "As", "As", "As", "As", "As", "As", "As", "As", "As", "As", "S", "S", "S", "S", "S", "S", "S", "S", "S", "S", "S", "S", "S", "S", "S", "S", "S", "S", "S", "Ta", "Ta", "Ta", "Ta", "Ta", "Ta", "Ta", "Ta", "Ta", "Ta", "Ta", "Ta", "Ta", "Ta", "Ta", "Ta", "Ta", "Ta", "Ta", "S", "S", "S", "S", "S", "S", "S", "S", "S", "S", "S", "S", "S", "S", "S", "S", "S", "S", "S", "S", "S", "S", "S", "S", "S", "S", "S", "S", "S", "S", "S", "S", "S", "S", "S", "S", "S", "S", "Ta", "Ta", "Ta", "Ta", "Ta", "Ta", "Ta", "Ta", "Ta", "Ta", "Ta", "Ta", "Ta", "Ta", "Ta", "Ta", "Ta", "Ta", "Ta", "S", "S", "S", "S", "S", "S", "S", "S", "S", "S", "S", "S", "S", "S", "S", "S", "S", "S", "S"], "positions_A": [[5.099, 11.245, 19.921], [6.872, 12.262, 21.312], [3.297, 14.319, 19.908], [5.086, 15.349, 21.276], [1.533, 17.394, 19.912], [3.313, 18.426, 21.284], [-0.249, 20.478, 19.897], [1.52, 21.514, 21.289], [8.638, 11.242, 19.911], [10.434, 12.258, 21.277], [6.871, 14.302, 19.915], [8.647, 15.338, 21.295], [5.095, 17.407, 19.897], [6.856, 18.43, 21.296], [3.306, 20.494, 19.915], [5.093, 21.519, 21.285], [12.211, 11.233, 19.889], [13.981, 12.26, 21.282], [10.44, 14.325, 19.913], [12.216, 15.348, 21.291], [8.634, 17.396, 19.921], [10.429, 18.428, 21.281], [6.87, 20.481, 19.908], [8.65, 21.494, 21.298], [15.774, 11.22, 19.925], [17.549, 12.266, 21.297], [13.993, 14.318, 19.906], [15.763, 15.342, 21.298], [12.208, 17.4, 19.902], [13.986, 18.429, 21.282], [10.425, 20.482, 19.898], [12.206, 21.502, 21.278], [-4.117, 11.047, 16.466], [-3.74, 7.773, 16.386], [-1.136, 9.733, 16.404], [1.522, 11.698, 16.438], [-0.717, 6.487, 16.46], [1.878, 8.427, 16.452], [4.486, 10.397, 16.433], [-0.384, 3.263, 16.424], [2.276, 5.2, 16.451], [4.878, 7.152, 16.462], [7.489, 9.1, 16.382], [0.024, 0.012, 16.455], [2.604, 1.948, 16.419], [5.236, 3.91, 16.398], [7.872, 5.843, 16.416], [5.63, 0.632, 16.424], [8.217, 2.598, 16.385], [10.874, 4.553, 16.39], [11.257, 1.269, 16.422], [-3.086, 9.567, 14.864], [-2.492, 6.306, 14.859], [0.03, 8.207, 14.872], [2.586, 10.138, 14.873], [0.445, 4.988, 14.871], [3.02, 6.922, 14.87], [5.53, 8.892, 14.864], [0.713, 1.763, 14.859], [3.308, 3.677, 14.857], [5.985, 5.707, 14.86], [8.594, 7.573, 14.856], [-5.958, 10.874, 14.858], [3.736, 0.439, 14.866], [6.242, 2.361, 14.861], [8.997, 4.32, 14.854], [-0.287, 11.424, 14.874], [9.39, 1.089, 14.859], [11.975, 2.973, 14.869], [5.347, 12.077, 14.864], [-2.228, 11.252, 13.337], [-1.87, 8.035, 13.318], [0.751, 9.943, 13.28], [3.391, 11.896, 13.343], [1.142, 6.715, 13.3], [3.728, 8.658, 13.283], [6.388, 10.587, 13.296], [1.486, 3.466, 13.272], [4.126, 5.409, 13.309], [6.739, 7.385, 13.295], [-4.885, 9.308, 13.288], [1.876, 0.246, 13.293], [4.465, 2.169, 13.275], [7.103, 4.112, 13.342], [9.773, 6.064, 13.342], [7.487, 0.877, 13.336], [10.115, 2.818, 13.291], [-1.482, 4.749, 13.332], [13.107, 1.512, 13.287], [-4.121, 11.032, 10.124], [-3.747, 7.788, 10.124], [-1.124, 9.734, 10.124], [1.499, 11.681, 10.124], [-0.749, 6.49, 10.124], [1.873, 8.436, 10.124], [4.496, 10.383, 10.124], [-0.375, 3.245, 10.124], [2.248, 5.192, 10.124], [4.871, 7.138, 10.124], [7.494, 9.085, 10.124], [0.0, 0.0, 10.124], [2.623, 1.947, 10.124], [5.246, 3.894, 10.124], [7.868, 5.841, 10.124], [5.62, 0.649, 10.124], [8.243, 2.596, 10.124], [10.866, 4.543, 10.124], [11.24, 1.298, 10.124], [-2.997, 9.518, 8.566], [-2.623, 6.273, 8.566], [0.0, 8.22, 8.566], [2.623, 10.167, 8.566], [0.375, 4.975, 8.566], [2.997, 6.922, 8.566], [5.62, 8.869, 8.566], [0.749, 1.731, 8.566], [3.372, 3.677, 8.566], [5.995, 5.624, 8.566], [8.618, 7.571, 8.566], [-5.995, 10.816, 8.566], [3.747, 0.433, 8.566], [6.37, 2.38, 8.566], [8.992, 4.326, 8.566], [-0.375, 11.465, 8.566], [9.367, 1.082, 8.566], [11.99, 3.028, 8.566], [5.246, 12.114, 8.566], [-2.248, 11.249, 7.0], [-1.873, 8.004, 7.0], [0.749, 9.951, 7.0], [3.372, 11.898, 7.0], [1.124, 6.706, 7.0], [3.747, 8.653, 7.0], [6.37, 10.6, 7.0], [1.499, 3.461, 7.0], [4.121, 5.408, 7.0], [6.744, 7.355, 7.0], [-4.871, 9.302, 7.0], [1.873, 0.216, 7.0], [4.496, 2.163, 7.0], [7.119, 4.11, 7.0], [9.742, 6.057, 7.0], [7.494, 0.865, 7.0], [10.116, 2.812, 7.0], [-1.499, 4.759, 7.0], [13.114, 1.514, 7.0]]}, "structure_after_dft": {"cell_A": [[14.238, 0.0, 0.0], [-7.119, 12.33, 0.0], [0.0, 0.0, 28.312]], "symbols": ["As", "As", "As", "As", "As", "As", "As", "As", "As", "As", "As", "As", "As", "As", "As", "As", "As", "As", "As", "As", "As", "As", "As", "As", "As", "As", "As", "As", "As", "As", "As", "As", "S", "S", "S", "S", "S", "S", "S", "S", "S", "S", "S", "S", "S", "S", "S", "S", "S", "S", "S", "Ta", "Ta", "Ta", "Ta", "Ta", "Ta", "Ta", "Ta", "Ta", "Ta", "Ta", "Ta", "Ta", "Ta", "Ta", "Ta", "Ta", "Ta", "Ta", "S", "S", "S", "S", "S", "S", "S", "S", "S", "S", "S", "S", "S", "S", "S", "S", "S", "S", "S", "S", "S", "S", "S", "S", "S", "S", "S", "S", "S", "S", "S", "S", "S", "S", "S", "S", "S", "S", "Ta", "Ta", "Ta", "Ta", "Ta", "Ta", "Ta", "Ta", "Ta", "Ta", "Ta", "Ta", "Ta", "Ta", "Ta", "Ta", "Ta", "Ta", "Ta", "S", "S", "S", "S", "S", "S", "S", "S", "S", "S", "S", "S", "S", "S", "S", "S", "S", "S", "S"], "positions_A": [[5.12, 11.258, 19.7], [6.885, 12.275, 21.095], [3.304, 14.32, 19.66], [5.098, 15.357, 21.008], [1.541, 17.394, 19.661], [3.329, 18.419, 21.024], [-0.237, 20.479, 19.675], [1.529, 21.512, 21.064], [8.642, 11.243, 19.697], [10.448, 12.247, 21.056], [6.897, 14.299, 19.681], [8.653, 15.34, 21.077], [5.115, 17.415, 19.639], [6.859, 18.435, 21.06], [3.319, 20.502, 19.695], [5.114, 21.522, 21.049], [12.218, 11.234, 19.659], [13.988, 12.269, 21.041], [10.457, 14.328, 19.726], [12.243, 15.359, 21.081], [8.647, 17.398, 19.71], [10.442, 18.434, 21.059], [6.889, 20.483, 19.676], [8.663, 21.493, 21.072], [15.789, 11.222, 19.713], [17.566, 12.282, 21.061], [13.994, 14.328, 19.673], [15.777, 15.349, 21.047], [12.218, 17.4, 19.687], [14.009, 18.425, 21.046], [10.441, 20.487, 19.682], [12.226, 21.515, 21.047], [-4.131, 11.036, 16.462], [-3.75, 7.792, 16.324], [-1.135, 9.702, 16.407], [1.47, 11.645, 16.363], [-0.709, 6.487, 16.392], [1.862, 8.439, 16.487], [4.463, 10.387, 16.411], [-0.324, 3.247, 16.354], [2.291, 5.205, 16.394], [4.848, 7.171, 16.43], [7.469, 9.139, 16.362], [0.006, 0.005, 16.443], [2.621, 1.933, 16.428], [5.237, 3.892, 16.345], [7.846, 5.879, 16.294], [5.595, 0.61, 16.371], [8.224, 2.577, 16.284], [10.879, 4.542, 16.283], [11.24, 1.274, 16.326], [-3.019, 9.638, 14.832], [-2.495, 6.363, 14.806], [0.096, 8.254, 14.825], [2.605, 10.063, 14.819], [0.496, 5.025, 14.804], [2.948, 7.003, 14.829], [5.528, 8.894, 14.812], [0.831, 1.654, 14.813], [3.291, 3.616, 14.824], [5.847, 5.718, 14.813], [8.594, 7.744, 14.803], [-5.95, 10.908, 14.816], [3.661, 0.393, 14.817], [6.217, 2.299, 14.81], [8.954, 4.35, 14.788], [-0.414, 11.362, 14.801], [9.347, 0.93, 14.792], [12.115, 2.955, 14.823], [5.343, 12.016, 14.834], [-2.257, 11.273, 13.214], [-1.85, 8.054, 13.276], [0.756, 9.952, 13.205], [3.401, 11.851, 13.272], [1.126, 6.722, 13.207], [3.74, 8.646, 13.191], [6.398, 10.571, 13.238], [1.473, 3.443, 13.228], [4.063, 5.409, 13.27], [6.73, 7.363, 13.265], [-4.857, 9.343, 13.218], [1.874, 0.215, 13.155], [4.446, 2.15, 13.223], [7.069, 4.114, 13.313], [9.755, 6.091, 13.314], [7.474, 0.854, 13.269], [10.127, 2.791, 13.326], [-1.483, 4.757, 13.292], [13.133, 1.473, 13.255], [-4.121, 11.032, 10.308], [-3.747, 7.788, 10.308], [-1.124, 9.734, 10.308], [1.499, 11.681, 10.308], [-0.749, 6.49, 10.308], [1.873, 8.436, 10.308], [4.496, 10.383, 10.308], [-0.375, 3.245, 10.308], [2.248, 5.192, 10.308], [4.871, 7.138, 10.308], [7.494, 9.085, 10.308], [0.0, 0.0, 10.308], [2.623, 1.947, 10.308], [5.246, 3.894, 10.308], [7.868, 5.841, 10.308], [5.62, 0.649, 10.308], [8.243, 2.596, 10.308], [10.866, 4.543, 10.308], [11.24, 1.298, 10.308], [-2.997, 9.518, 8.75], [-2.623, 6.273, 8.75], [0.0, 8.22, 8.75], [2.623, 10.167, 8.75], [0.375, 4.975, 8.75], [2.997, 6.922, 8.75], [5.62, 8.869, 8.75], [0.749, 1.731, 8.75], [3.372, 3.677, 8.75], [5.995, 5.624, 8.75], [8.618, 7.571, 8.75], [-5.995, 10.816, 8.75], [3.747, 0.433, 8.75], [6.37, 2.38, 8.75], [8.992, 4.326, 8.75], [-0.375, 11.465, 8.75], [9.367, 1.082, 8.75], [11.99, 3.028, 8.75], [5.246, 12.114, 8.75], [-2.248, 11.249, 7.186], [-1.873, 8.004, 7.186], [0.749, 9.951, 7.186], [3.372, 11.898, 7.186], [1.124, 6.706, 7.186], [3.747, 8.653, 7.186], [6.37, 10.6, 7.186], [1.499, 3.461, 7.186], [4.121, 5.408, 7.186], [6.744, 7.355, 7.186], [-4.871, 9.302, 7.186], [1.873, 0.216, 7.186], [4.496, 2.163, 7.186], [7.119, 4.11, 7.186], [9.742, 6.057, 7.186], [7.494, 0.865, 7.186], [10.116, 2.812, 7.186], [-1.499, 4.759, 7.186], [13.114, 1.514, 7.186]]}}], "notes_on_the_results": {"notes": ["in the first cell, the contact's top layer has distorted, by up to 0.26 Å, as in a charge density wave that fits this cell or by the sheet's pull, while the slab's bottom was held flat, so the barriers and the step in the vacuum level include any change that this makes in the contact", "in the second cell, the contact's top layer has distorted, by up to 0.17 Å, as in a charge density wave that fits this cell or by the sheet's pull, while the slab's bottom was held flat, so the barriers and the step in the vacuum level include any change that this makes in the contact"]}, "run_times": ["starting structure from the learned potential PET-MAD, 2 runs (102 to 146 atoms): 106 to 153 s each on 16 vCPUs (AMD EPYC).", "r²SCAN+rVV10 relaxation in our DFT code, 2 runs (102 to 146 atoms): 439 to 2,723 s each on 60 vCPUs (Intel Xeon).", "r²SCAN+rVV10 single point in our DFT code, 2 runs (102 to 146 atoms): 166 to 307 s each on 60 vCPUs (Intel Xeon).", "r²SCAN+rVV10 single points on the whole and its two parts in our DFT code, 2 runs (102 to 146 atoms): 155 to 208 s each on 60 vCPUs (AMD EPYC, Intel Xeon)."]}